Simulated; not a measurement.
{"formula": "Na2Be4(B2O5)(BO3)2", "space_group": "P1", "property": "relaxed structure and ground state", "method": {"name": "r²SCANh", "program": "dft", "in_general": "The crystal is relaxed with density functional theory in a plane-wave PAW code, using r²SCANh, a hybrid of r²SCAN with a tenth of exact exchange, with spin. DFT starts from a learned potential's guess (PET-MAD or PET-OMat) where that lies near the starting structure, and from the starting structure too where the guess goes far. A few collinear magnetic orders are tried wherever a moment survives, and the relaxation keeps the starting symmetry unless such an order lowers it. All this is at 0 K, for perfectly ordered crystals, without zero-point energy, spin–orbit coupling, a Hubbard U or long-range dispersion forces. Here r²SCAN relaxes each crystal first and searches its magnetic orders. r²SCANh then relaxes it again on a coarser k-mesh, and its energy is corrected to the usual mesh by the change that r²SCAN shows between the two. That leaves an error of about 2 meV per atom in an insulator, and up to 20 in a metal. Where both functionals give a crystal no moments and a gap of over 0.15 eV, and r²SCAN shows that the coarser mesh displaces its structure, that is corrected in the same way."}, "structure": {"cell": {"a": 8.812, "b": 12.708, "c": 15.189, "alpha": 90, "beta": 89.98, "gamma": 69.63}, "sites": [["Na", "1a", 0, 0, 0], ["Na", "1a", 0.0029, 0.5019, 0.662], ["Na", "1a", 0.0248, 0.4316, 0.2057], ["Na", "1a", 0.0283, 0.9514, 0.5336], ["Na", "1a", 0.113, 0.5443, 0.9013], ["Na", "1a", 0.1232, 0.9849, 0.7621], ["Na", "1a", 0.128, 0.4669, 0.4374], ["Na", "1a", 0.1843, 0.9069, 0.2992], ["Na", "1a", 0.4751, 0.0306, 0.7975], ["Na", "1a", 0.523, 0.4851, 0.9382], ["Na", "1a", 0.5258, 0.9623, 0.2606], ["Na", "1a", 0.5282, 0.4132, 0.4033], ["Na", "1a", 0.6235, 0.0031, 0.0398], ["Na", "1a", 0.6257, 0.5131, 0.7013], ["Na", "1a", 0.6478, 0.9594, 0.5085], ["Na", "1a", 0.659, 0.4365, 0.1593], ["Be", "1a", 0.0345, 0.7934, 0.8874], ["Be", "1a", 0.0353, 0.2639, 0.0613], ["Be", "1a", 0.0443, 0.2723, 0.5518], ["Be", "1a", 0.0628, 0.7394, 0.3931], ["Be", "1a", 0.0983, 0.1871, 0.8897], ["Be", "1a", 0.1041, 0.6871, 0.0555], ["Be", "1a", 0.1074, 0.1497, 0.3971], ["Be", "1a", 0.1129, 0.658, 0.5623], ["Be", "1a", 0.2896, 0.2978, 0.8067], ["Be", "1a", 0.3014, 0.7772, 0.6369], ["Be", "1a", 0.3094, 0.2534, 0.3092], ["Be", "1a", 0.3154, 0.7701, 0.1462], ["Be", "1a", 0.3314, 0.1813, 0.646], ["Be", "1a", 0.334, 0.7001, 0.809], ["Be", "1a", 0.334, 0.1772, 0.1374], ["Be", "1a", 0.3589, 0.6506, 0.3028], ["Be", "1a", 0.5328, 0.2802, 0.0627], ["Be", "1a", 0.5399, 0.7897, 0.8976], ["Be", "1a", 0.5456, 0.253, 0.5557], ["Be", "1a", 0.5508, 0.7547, 0.39], ["Be", "1a", 0.591, 0.1911, 0.8956], ["Be", "1a", 0.6071, 0.6686, 0.0521], ["Be", "1a", 0.6114, 0.6771, 0.5612], ["Be", "1a", 0.6187, 0.1461, 0.3881], ["Be", "1a", 0.7913, 0.293, 0.8114], ["Be", "1a", 0.8074, 0.7627, 0.1475], ["Be", "1a", 0.8081, 0.7856, 0.6383], ["Be", "1a", 0.8157, 0.2526, 0.3066], ["Be", "1a", 0.8286, 0.697, 0.8055], ["Be", "1a", 0.8345, 0.1656, 0.1389], ["Be", "1a", 0.836, 0.189, 0.6476], ["Be", "1a", 0.8548, 0.654, 0.3128], ["B", "1a", 0.0614, 0.2393, 0.7245], ["B", "1a", 0.0724, 0.725, 0.725], ["B", "1a", 0.0785, 0.1943, 0.2259], ["B", "1a", 0.0834, 0.7079, 0.2247], ["B", "1a", 0.3028, 0.2465, 0.9749], ["B", "1a", 0.3055, 0.4828, 0.0924], ["B", "1a", 0.3122, 0.7466, 0.9766], ["B", "1a", 0.3161, 0.9853, 0.9392], ["B", "1a", 0.3178, 0.4588, 0.2605], ["B", "1a", 0.3221, 0.971, 0.1087], ["B", "1a", 0.3302, 0.9785, 0.6078], ["B", "1a", 0.3312, 0.2029, 0.4748], ["B", "1a", 0.3343, 0.7056, 0.4753], ["B", "1a", 0.3409, 0.9572, 0.4389], ["B", "1a", 0.346, 0.4881, 0.7644], ["B", "1a", 0.3498, 0.4575, 0.5935], ["B", "1a", 0.5649, 0.7467, 0.7248], ["B", "1a", 0.5663, 0.2297, 0.7268], ["B", "1a", 0.5741, 0.206, 0.2244], ["B", "1a", 0.5902, 0.6926, 0.2235], ["B", "1a", 0.8006, -0.0071, 0.8502], ["B", "1a", 0.8083, 0.2376, 0.9759], ["B", "1a", 0.817, 0.7393, 0.9757], ["B", "1a", 0.8169, 0.4718, 0.5175], ["B", "1a", 0.8189, 0.219, 0.4749], ["B", "1a", 0.8199, 0.987, 0.6821], ["B", "1a", 0.8206, 0.4552, 0.3519], ["B", "1a", 0.8265, 0.7195, 0.4742], ["B", "1a", 0.8357, 0.9626, 0.1823], ["B", "1a", 0.8407, 0.4889, 0.8478], ["B", "1a", 0.8439, 0.4695, 0.016], ["B", "1a", 0.8679, 0.9474, 0.3514], ["O", "1a", 0.0049, 0.7116, 0.147], ["O", "1a", 0.0113, 0.1769, 0.303], ["O", "1a", 0.0158, 0.6899, 0.302], ["O", "1a", 0.1879, 0.019, 0.4155], ["O", "1a", 0.2022, 0.528, 0.5684], ["O", "1a", 0.2073, 0.2551, 0.7239], ["O", "1a", 0.2101, 0.5592, 0.0359], ["O", "1a", 0.2133, 0.7471, 0.7237], ["O", "1a", 0.213, 0.0584, 0.8825], ["O", "1a", 0.217, 0.2211, 0.225], ["O", "1a", 0.2195, 0.2618, 0.8976], ["O", "1a", 0.2282, 0.239, 0.0523], ["O", "1a", 0.2297, 0.7242, 0.2274], ["O", "1a", 0.2304, 0.7575, 0.898], ["O", "1a", 0.2314, 0.7556, 0.0544], ["O", "1a", 0.2441, 0.7235, 0.5511], ["O", "1a", 0.2443, 0.2239, 0.5513], ["O", "1a", 0.2465, 0.4752, 0.1772], ["O", "1a", 0.2484, 0.2091, 0.3973], ["O", "1a", 0.2507, 0.9088, 0.6311], ["O", "1a", 0.2625, 0.4274, 0.7998], ["O", "1a", 0.2599, 0.9746, 0.0234], ["O", "1a", 0.2621, 0.6944, 0.3978], ["O", "1a", 0.2884, 0.3833, 0.3155], ["O", "1a", 0.3075, 0.8949, 0.1667], ["O", "1a", 0.3531, 0.0534, 0.6644], ["O", "1a", 0.3837, 0.5669, 0.8118], ["O", "1a", 0.3952, 0.0453, 0.1309], ["O", "1a", 0.3956, 0.97, 0.523], ["O", "1a", 0.4057, 0.4666, 0.6785], ["O", "1a", 0.4082, 0.5202, 0.2864], ["O", "1a", 0.446, 0.8858, 0.3819], ["O", "1a", 0.4463, 0.3808, 0.5377], ["O", "1a", 0.4558, 0.4119, 0.0698], ["O", "1a", 0.464, 0.2332, 0.9767], ["O", "1a", 0.4676, 0.9207, 0.9149], ["O", "1a", 0.4756, 0.7232, 0.9738], ["O", "1a", 0.484, 0.7498, 0.8022], ["O", "1a", 0.4885, 0.2235, 0.8044], ["O", "1a", 0.4906, 0.7024, 0.4765], ["O", "1a", 0.4909, 0.2166, 0.1475], ["O", "1a", 0.4961, 0.1791, 0.4753], ["O", "1a", 0.4997, 0.2099, 0.6499], ["O", "1a", 0.5005, 0.7202, 0.6492], ["O", "1a", 0.5072, 0.1829, 0.2999], ["O", "1a", 0.5114, 0.6907, 0.1463], ["O", "1a", 0.5149, 0.6911, 0.3021], ["O", "1a", 0.6924, 0.5385, 0.0361], ["O", "1a", 0.697, 0.0613, 0.9091], ["O", "1a", 0.7067, 0.2531, 0.7265], ["O", "1a", 0.7103, 0.7629, 0.7237], ["O", "1a", 0.7217, 0.2191, 0.2247], ["O", "1a", 0.7191, 0.2586, 0.9006], ["O", "1a", 0.7251, 0.0171, 0.3839], ["O", "1a", 0.7275, 0.5505, 0.5746], ["O", "1a", 0.7321, 0.2396, 0.0546], ["O", "1a", 0.7355, 0.7503, 0.5494], ["O", "1a", 0.7362, 0.2243, 0.3968], ["O", "1a", 0.737, 0.7452, 0.8978], ["O", "1a", 0.7404, 0.222, 0.5526], ["O", "1a", 0.7412, 0.734, 0.0529], ["O", "1a", 0.7435, 0.6963, 0.2239], ["O", "1a", 0.745, -0.0048, 0.7642], ["O", "1a", 0.7476, 0.7244, 0.3962], ["O", "1a", 0.7491, 0.8952, 0.1642], ["O", "1a", 0.7518, 0.4603, 0.4354], ["O", "1a", 0.759, 0.4231, 0.8191], ["O", "1a", 0.799, 0.3813, 0.293], ["O", "1a", 0.8112, 0.9084, 0.6245], ["O", "1a", 0.8481, 0.0389, 0.1228], ["O", "1a", 0.8664, 0.5661, 0.7936], ["O", "1a", 0.9002, 0.0571, 0.6615], ["O", "1a", 0.9067, 0.4773, 0.9326], ["O", "1a", 0.9055, 0.5228, 0.331], ["O", "1a", 0.9111, 0.955, 0.2637], ["O", "1a", 0.9318, 0.3925, 0.075], ["O", "1a", 0.9522, 0.9242, 0.8726], ["O", "1a", 0.9698, 0.404, 0.5376], ["O", "1a", 0.973, 0.7394, 0.9744], ["O", "1a", 0.9729, 0.2122, 0.9746], ["O", "1a", 0.978, 0.2082, 0.4748], ["O", "1a", 0.9799, 0.8715, 0.4024], ["O", "1a", 0.9846, 0.2376, 0.6469], ["O", "1a", 0.9896, 0.2249, 0.8016], ["O", "1a", 0.9924, 0.6845, 0.4758], ["O", "1a", 0.9977, 0.724, 0.8037], ["O", "1a", 1.0024, 0.7034, 0.6499], ["O", "1a", 1.0033, 0.1926, 0.1473]], "relaxed_in": "r²SCANh", "starting_structure": "a measured one from the Crystallography Open Database", "before_relaxation": {"space_group": "P1", "cell": {"a": 8.844, "b": 12.735, "c": 15.25, "alpha": 89.93, "beta": 89.99, "gamma": 69.72}, "sites": [["Na", "1a", 0, 0, 0], ["Na", "1a", 0.0025, 0.5098, 0.6592], ["Na", "1a", 0.0174, 0.4469, 0.1992], ["Na", "1a", 0.0224, 0.9625, 0.5289], ["Na", "1a", 0.1113, 0.5504, 0.8976], ["Na", "1a", 0.1203, 0.9934, 0.7582], ["Na", "1a", 0.124, 0.4772, 0.4324], ["Na", "1a", 0.1764, 0.9208, 0.2933], ["Na", "1a", 0.472, 0.0388, 0.7917], ["Na", "1a", 0.5167, 0.4963, 0.934], ["Na", "1a", 0.5195, 0.9737, 0.256], ["Na", "1a", 0.5231, 0.4264, 0.3996], ["Na", "1a", 0.6191, 0.0129, 0.0351], ["Na", "1a", 0.6266, 0.5157, 0.694], ["Na", "1a", 0.6404, 0.9753, 0.5073], ["Na", "1a", 0.6527, 0.4481, 0.1559], ["Be", "1a", 0.0294, 0.8028, 0.8827], ["Be", "1a", 0.0321, 0.2748, 0.0568], ["Be", "1a", 0.0405, 0.2827, 0.5473], ["Be", "1a", 0.0571, 0.751, 0.3886], ["Be", "1a", 0.0942, 0.1981, 0.8851], ["Be", "1a", 0.1, 0.6957, 0.051], ["Be", "1a", 0.1042, 0.1602, 0.3929], ["Be", "1a", 0.1083, 0.6684, 0.5578], ["Be", "1a", 0.2859, 0.3081, 0.802], ["Be", "1a", 0.2971, 0.7875, 0.6321], ["Be", "1a", 0.3056, 0.2641, 0.3047], ["Be", "1a", 0.3092, 0.7814, 0.1414], ["Be", "1a", 0.3294, 0.1906, 0.6412], ["Be", "1a", 0.3289, 0.7095, 0.8042], ["Be", "1a", 0.3299, 0.1873, 0.1324], ["Be", "1a", 0.3536, 0.662, 0.2982], ["Be", "1a", 0.5298, 0.2902, 0.0581], ["Be", "1a", 0.5354, 0.7984, 0.8928], ["Be", "1a", 0.5425, 0.2648, 0.5514], ["Be", "1a", 0.5459, 0.7662, 0.3854], ["Be", "1a", 0.5873, 0.201, 0.8906], ["Be", "1a", 0.6022, 0.6788, 0.0479], ["Be", "1a", 0.6065, 0.6871, 0.557], ["Be", "1a", 0.6148, 0.1574, 0.3841], ["Be", "1a", 0.7879, 0.3041, 0.8077], ["Be", "1a", 0.8017, 0.7743, 0.1429], ["Be", "1a", 0.8032, 0.7953, 0.6339], ["Be", "1a", 0.8116, 0.2641, 0.302], ["Be", "1a", 0.8241, 0.706, 0.8007], ["Be", "1a", 0.8313, 0.1758, 0.1346], ["Be", "1a", 0.8325, 0.1986, 0.643], ["Be", "1a", 0.8495, 0.6652, 0.3087], ["B", "1a", 0.0581, 0.2491, 0.7201], ["B", "1a", 0.0668, 0.736, 0.7201], ["B", "1a", 0.0751, 0.2052, 0.2217], ["B", "1a", 0.0776, 0.719, 0.2201], ["B", "1a", 0.2983, 0.2576, 0.9704], ["B", "1a", 0.3018, 0.4925, 0.0885], ["B", "1a", 0.3069, 0.7564, 0.9718], ["B", "1a", 0.3118, 0.9954, 0.9335], ["B", "1a", 0.3141, 0.4692, 0.2566], ["B", "1a", 0.3169, 0.982, 0.1032], ["B", "1a", 0.3259, 0.9886, 0.6025], ["B", "1a", 0.3265, 0.2142, 0.4708], ["B", "1a", 0.3291, 0.7163, 0.4704], ["B", "1a", 0.3363, 0.9676, 0.4331], ["B", "1a", 0.3386, 0.4991, 0.7599], ["B", "1a", 0.3451, 0.4696, 0.5889], ["B", "1a", 0.56, 0.7553, 0.7199], ["B", "1a", 0.5625, 0.241, 0.722], ["B", "1a", 0.5708, 0.2164, 0.22], ["B", "1a", 0.585, 0.7037, 0.2192], ["B", "1a", 0.7959, 0.003, 0.8471], ["B", "1a", 0.8056, 0.2468, 0.9714], ["B", "1a", 0.8122, 0.749, 0.9709], ["B", "1a", 0.8126, 0.482, 0.5125], ["B", "1a", 0.8151, 0.2298, 0.4704], ["B", "1a", 0.8161, 0.9964, 0.678], ["B", "1a", 0.8167, 0.4661, 0.3471], ["B", "1a", 0.8209, 0.7303, 0.4698], ["B", "1a", 0.83, 0.973, 0.179], ["B", "1a", 0.8353, 0.499, 0.8435], ["B", "1a", 0.8389, 0.4804, 0.0116], ["B", "1a", 0.8614, 0.9582, 0.3486], ["O", "1a", 0, 0.7215, 0.1423], ["O", "1a", 0.0072, 0.1879, 0.2985], ["O", "1a", 0.0105, 0.701, 0.2976], ["O", "1a", 0.1843, 0.0297, 0.4107], ["O", "1a", 0.1979, 0.5389, 0.5634], ["O", "1a", 0.2043, 0.2634, 0.7195], ["O", "1a", 0.2068, 0.5687, 0.0318], ["O", "1a", 0.2081, 0.7584, 0.719], ["O", "1a", 0.2094, 0.0693, 0.8768], ["O", "1a", 0.2144, 0.2308, 0.2205], ["O", "1a", 0.2153, 0.273, 0.893], ["O", "1a", 0.2244, 0.2505, 0.0481], ["O", "1a", 0.2242, 0.735, 0.2226], ["O", "1a", 0.2254, 0.768, 0.8933], ["O", "1a", 0.2256, 0.7662, 0.0497], ["O", "1a", 0.2391, 0.735, 0.5465], ["O", "1a", 0.2398, 0.2351, 0.5467], ["O", "1a", 0.2416, 0.4859, 0.1728], ["O", "1a", 0.2447, 0.2201, 0.3927], ["O", "1a", 0.2468, 0.9201, 0.6258], ["O", "1a", 0.2545, 0.4376, 0.7924], ["O", "1a", 0.2555, 0.9848, 0.0178], ["O", "1a", 0.2571, 0.7049, 0.3931], ["O", "1a", 0.285, 0.3937, 0.311], ["O", "1a", 0.2996, 0.9064, 0.1613], ["O", "1a", 0.3532, 0.0625, 0.658], ["O", "1a", 0.3751, 0.5769, 0.8082], ["O", "1a", 0.3909, 0.0552, 0.1254], ["O", "1a", 0.3922, 0.9803, 0.5174], ["O", "1a", 0.4007, 0.4792, 0.6742], ["O", "1a", 0.4037, 0.5311, 0.2819], ["O", "1a", 0.4402, 0.8964, 0.3763], ["O", "1a", 0.4438, 0.3934, 0.5339], ["O", "1a", 0.452, 0.4222, 0.0659], ["O", "1a", 0.46, 0.2443, 0.972], ["O", "1a", 0.4625, 0.9301, 0.9092], ["O", "1a", 0.4704, 0.7326, 0.9692], ["O", "1a", 0.4804, 0.7574, 0.7976], ["O", "1a", 0.4844, 0.235, 0.7996], ["O", "1a", 0.4855, 0.713, 0.4713], ["O", "1a", 0.4882, 0.2256, 0.1429], ["O", "1a", 0.4914, 0.1917, 0.4707], ["O", "1a", 0.4961, 0.2211, 0.645], ["O", "1a", 0.4957, 0.7302, 0.6441], ["O", "1a", 0.5042, 0.1928, 0.2956], ["O", "1a", 0.5056, 0.7025, 0.1416], ["O", "1a", 0.51, 0.7018, 0.2974], ["O", "1a", 0.6881, 0.5491, 0.0326], ["O", "1a", 0.69, 0.071, 0.9044], ["O", "1a", 0.7025, 0.2645, 0.7218], ["O", "1a", 0.7059, 0.7716, 0.7191], ["O", "1a", 0.7174, 0.2304, 0.22], ["O", "1a", 0.7169, 0.267, 0.8955], ["O", "1a", 0.72, 0.0286, 0.382], ["O", "1a", 0.722, 0.5607, 0.5693], ["O", "1a", 0.7288, 0.2491, 0.05], ["O", "1a", 0.7309, 0.7604, 0.5451], ["O", "1a", 0.7321, 0.2351, 0.3921], ["O", "1a", 0.7324, 0.755, 0.8931], ["O", "1a", 0.7364, 0.2334, 0.5482], ["O", "1a", 0.7355, 0.7455, 0.0484], ["O", "1a", 0.7384, 0.7074, 0.2192], ["O", "1a", 0.7413, 0.0055, 0.7604], ["O", "1a", 0.7425, 0.7351, 0.3914], ["O", "1a", 0.745, 0.9058, 0.1601], ["O", "1a", 0.7489, 0.4701, 0.4306], ["O", "1a", 0.753, 0.4337, 0.8154], ["O", "1a", 0.7941, 0.3926, 0.2882], ["O", "1a", 0.806, 0.9188, 0.6212], ["O", "1a", 0.8453, 0.0487, 0.1197], ["O", "1a", 0.8631, 0.5754, 0.7892], ["O", "1a", 0.8957, 0.0671, 0.6572], ["O", "1a", 0.9011, 0.4884, 0.9285], ["O", "1a", 0.9014, 0.5335, 0.3259], ["O", "1a", 0.903, 0.9671, 0.2608], ["O", "1a", 0.9279, 0.4038, 0.0701], ["O", "1a", 0.9465, 0.9344, 0.8699], ["O", "1a", 0.9655, 0.4145, 0.534], ["O", "1a", 0.9684, 0.7486, 0.9699], ["O", "1a", 0.9691, 0.2234, 0.9701], ["O", "1a", 0.9747, 0.2181, 0.4702], ["O", "1a", 0.9746, 0.883, 0.3982], ["O", "1a", 0.9812, 0.247, 0.6426], ["O", "1a", 0.9853, 0.236, 0.7972], ["O", "1a", 0.9874, 0.6957, 0.471], ["O", "1a", 0.9923, 0.7348, 0.799], ["O", "1a", 0.9978, 0.714, 0.645], ["O", "1a", 0.9995, 0.2037, 0.1427]]}}, "values": {"volume_Å3_per_atom": 9.49, "density_g_per_cm3": 2.51, "formation_energy_eV_per_atom": -2.717, "band_gap_eV": 6.57, "least_direct_gap_eV": 6.57, "magnetic_order": "none"}, "measured": ["The calculation began from the structure of COD 4121298 (Journal of the American Chemical Society, 2013, doi:10.1021/ja410543w)."], "notes_on_the_results": {"notes": ["Relaxed Na₂Be₄(B₂O₅)(BO₃)₂: space group P1, 168 atoms in the primitive cell, 9.49 Å³ per atom, 2.51 g/cm³", "Neighbours: Na1 has 9 O (3 at 2.23 to 2.27 and 6 at 2.65 to 3.32 Å) and 2 Be at 2.98 and 3.06 Å [2 more O at 3.41 to 3.42 Å]. Na2 and Na7 have 7 O (5 at 2.31 to 2.67 and 2 at 3.00 to 3.17 Å) and 1 Be at 2.92 to 3.05 Å [more O from 3.34 Å]. Na3 has 6 O (3 at 2.25 to 2.29 and 3 at 2.64 to 2.75 Å) [1 more O at 3.23 Å]. Na4 and Na13 have 6 O at 2.29 to 2.93 Å [more O from 3.03 Å]. Na5 has 7 O (3 at 2.23 to 2.31 and 4 at 2.60 to 2.85 Å) [1 more O at 3.22 Å]. Na6 has 7 O (4 at 2.31 to 2.55 and 3 at 2.88 to 2.92 Å) [1 more O at 3.29 Å]. Na8 has 7 O (6 at 2.27 to 2.56 and 1 at 2.95 Å) and 1 Be at 2.89 Å [2 more O at 3.23 Å]. Na9 and Na12 have 6 O at 2.25 to 2.83 Å [more O from 3.21 Å]. Na10 has 7 O (3 at 2.32 to 2.37 and 4 at 2.66 to 2.98 Å) [2 more O at 3.35 to 3.38 Å]. Na11 has 6 O (3 at 2.30 to 2.36 and 3 at 2.76 to 2.82 Å) [2 more O at 3.30 to 3.36 Å]. Na14 has 8 O (3 at 2.23 to 2.24 and 5 at 2.60 to 3.22 Å) and 2 Be at 2.95 and 3.15 Å [1 more O at 3.52 Å]. Na15 has 5 O (3 at 2.19 to 2.23 and 2 at 2.57 to 2.69 Å) [1 more O at 2.98 Å]. Na16 has 8 O at 2.35 to 3.04 Å and 1 Be at 2.98 Å [3 more O at 3.50 to 3.59 Å]. Be1 to Be32 have 4 O at 1.57 to 1.69 Å [BeO₄ tetrahedron, angles 104 to 118°]. B1 to B32 have 3 O at 1.35 to 1.40 Å. O1 to O3, O11, O12, O14, O17, O19, O38, O40, O41, O43, O47, O51, O59 to O62, O64, O81, O83 and O88 have 1 B at 1.36 to 1.38 Å and 2 Be at 1.61 to 1.67 Å. O4, O25, O26, O31, O36, O54, O55, O67 and O76 have 1 B at 1.35 to 1.36 Å, 1 Be at 1.58 to 1.59 Å and 2 Na (1 at 2.22 to 2.28 and 1 at 2.60 to 2.88 Å). O5, O9, O20, O28, O32, O34, O48, O65, O72, O74, O78 and O82 have 1 B at 1.35 to 1.36 Å, 1 Be at 1.57 to 1.60 Å and 2 Na at 2.29 to 2.56 Å. O6 has 1 B at 1.37 Å, 2 Be at 1.64 and 1.66 Å and 2 Na at 3.17 and 3.21 Å. O7, O21 and O33 have 1 B at 1.35 Å, 1 Be at 1.58 to 1.60 Å and 2 Na (1 at 2.23 to 2.25 and 1 at 2.98 to 3.04 Å). O8, O10, O16, O23, O35, O42, O45, O52, O53, O56, O80, O84 and O85 have 1 B at 1.36 to 1.38 Å, 2 Be at 1.62 to 1.69 Å and 1 Na at 2.64 to 2.95 Å. O13, O39, O44, O57, O58, O79, O86 and O87 have 1 B at 1.37 to 1.38 Å, 2 Be at 1.62 to 1.68 Å and 1 Na at 2.46 to 2.61 Å. O15, O37, O46 and O50 have 1 B at 1.36 to 1.37 Å, 2 Be at 1.62 to 1.67 Å and 1 Na at 2.96 to 3.17 Å. O18, O22, O29, O30, O63, O66, O73 and O75 have 2 B at 1.39 to 1.40 Å (129 to 139° apart) and 1 Na at 2.19 to 2.33 Å. O24, O27, O49, O68 and O71 have 1 B at 1.35 to 1.36 Å, 1 Be at 1.59 to 1.60 Å and 3 Na (1 at 2.29 to 2.35 and 2 at 2.61 to 2.86 Å). O69, O70 and O77 have 1 B at 1.35 to 1.36 Å, 1 Be at 1.58 to 1.59 Å and 2 Na (1 at 2.23 to 2.27 and 1 at 2.52 to 2.57 Å). The shortest Be–Be distance is 2.72 Å, Na–B 2.73 Å and Na–Na 3.28 Å.", "DFT ends in this structure both from the starting structure and from a learned potential's guess. Those two relaxations were in r²SCAN, from whose result r²SCANh went on.", "Formation energy: −2.717 eV per atom, from bcc Na (space group Im-3m), hcp Be (space group P6_3/mmc), α-rhombohedral B (space group R-3m) and O₂ molecules.", "Magnetism: no moments.", "r²SCAN had relaxed the crystal to 9.55 Å³ per atom.", "Band gap (r²SCANh): 6.57 eV, direct, at Γ. On this structure r²SCAN's gap is 5.67 eV, and direct."]}, "run_times": {"this_calculation": ["The learned potential PET-MAD, first guess at the structure, which DFT may not use (168 atoms): 5.6 min on 4 vCPUs (AMD EPYC).", "r²SCAN single point, 5 runs (168 atoms): from 28 s (2 k-points) to 3.7 min (32 k-points) on 16 vCPUs, summing to 11 min.", "r²SCAN relaxation, 2 runs (168 atoms, 5 steps): 93 s (8 k-points) and 1.8 min (6 k-points) on 16 vCPUs (AMD EPYC).", "r²SCANh relaxation (168 atoms, 2 k-points, 5 steps): 78 s on 32 vCPUs (AMD EPYC).", "r²SCAN single point with band energies, 2 runs (168 atoms, 8 k-points): 81 s (bands at 15 k-points) and 3.8 min (bands at 44 k-points) on 16 vCPUs (AMD EPYC).", "r²SCANh single point with band energies (168 atoms, 4 k-points, bands at 1 k-point): 3.8 min on 32 vCPUs (AMD EPYC).", "Together these used 8.3 vCPU-hours."]}}